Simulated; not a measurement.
{"formula": "Al2WO6", "space_group": "P4_2/mnm", "property": "orbital make-up of the electronic states", "method": {"name": "r²SCAN, with Löwdin's projections of the states", "program": "our DFT code", "known_error": "In our tests on 61 crystals, our DFT code and VASP agreed within 0.05 eV on a centre and 1 point on a share nine times in ten, but another choice of orbitals often changes a share by 10 to 60% of itself, and typically moves a centre by 0.1 eV, or by 0.3 for an early metal's d and 0.7 for a metal's p."}, "notes": ["Our DFT code projects the states on free atoms' orbitals, made orthogonal by Löwdin's method, and our own script averages over energy, so counts and shares are approximate.", "A shell's centre is the mean energy of the middle 80% of its filled states, over all its element's atoms, and its marks are the means around their 10% and 90% points. Its count includes its share of the bonds, so a formally empty shell has one too.", "What a shell has below the lowest energy that is counted, as in the 2s bands of N, O and F, is left out, so its count can be short.", "Energies are from the valence-band top, and states are counted down to −12 eV. A shell may have gaps between its marks, so its centre is a mean and needn't be a level. Weight in a distant band can pull a mark far out, and the centre too.", "The shares of the highest filled and the lowest empty state are means over any states that are degenerate with them. Those within 0.3 eV can differ, since a flatter band nearby can outweigh that state.", "The rest of the states lies in shells that aren't named, such as most elements' outer s, or in no orbital, as between the atoms. Most metals' empty p shells aren't projected on, so their neighbours' counts and shares take in part of that weight.", "These states are calculated without spin–orbit coupling, which would split W 5d.", "The remaining notes are on the crystal's structure and ground state.", "The gap in r²SCAN is typically 20 to 30% too narrow, by our tests."], "values": {"filled_shells": {"Al 3p": {"electrons_per_atom": 0.6, "centre_eV": -4.72, "lower_mark_eV": -6.7, "upper_mark_eV": -2.4}, "W 5d": {"electrons_per_atom": 3.0, "centre_eV": -5.11, "lower_mark_eV": -7.0, "upper_mark_eV": -2.7}, "O 2p": {"electrons_per_atom": 5.0, "centre_eV": -3.27, "lower_mark_eV": -6.3, "upper_mark_eV": -1.1}}, "shares_within_0.3_eV_of_the_valence_band_top_percent": {"O 2p": 99, "the rest": 1}, "shares_within_0.3_eV_of_the_conduction_band_bottom_percent": {"W 5d": 74, "O 2p": 15, "Al 3p": 1, "the rest": 11}, "shares_of_the_highest_filled_state_percent": {"O 2p": 99}, "shares_of_the_lowest_empty_state_percent": {"W 5d": 75, "O 2p": 12, "the rest": 13}}, "structure": {"cell": {"a": 4.486, "c": 8.604}, "sites": [["Al", "4e", 0, 0, 0.3359], ["W", "2a", 0, 0, 0], ["O", "4f", 0.3048, 0.3048, 0], ["O", "8j", 0.3017, 0.3017, 0.3338]], "relaxed_in": "r²SCAN", "starting_structure": "a calculated one from the Alexandria database"}, "ground_state": {"method": "r²SCAN", "program": "our DFT code", "energy_above_hull_meV_per_atom": 13, "magnetic_order": "none"}, "run_times": {"this_property": ["Our DFT code, r²SCAN single point with density of states (18 atoms, 108 k-points, 1,183-point k-mesh for the density of states): 12 s on 16 vCPUs (AMD EPYC)."]}}